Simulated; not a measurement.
{"formula": "Ag2AsPSe4", "space_group": "P1", "property": "surface energy and band edges", "of": {"face": "(1 1 0)", "terminations": ["2 Se, with 2 Se at 0.17 Å and P at 1.29 Å beneath it as cut", "Ag2As, with P at 0.18 Å beneath it as cut"]}, "method": {"name": "r²SCAN+rVV10 on a slab", "program": "dft"}, "notes": ["The cut breaks 3.7 Ag–Se (2.64 to 2.65 Å) bonds per nm², besides 3.7 Ag–Se (3.40 to 3.44 Å) contacts, for the two new faces together.", "The slab's two sides differ, so its energy and stress are their means, and any pair of numbers is in the order of the terminations.", "The slab is bare and stoichiometric. A learned potential (PET-OMat) chose its cut.", "The remaining notes are on the crystal's structure and ground state.", "r²SCAN+rVV10 puts Cu's and Ag's filled d levels too high, so such a compound's gap is typically 0.6 to 1.1 eV too narrow, and can close."], "caution": "Some of these results are doubtful; see the notes after them.", "values": {"mean_surface_energy_J_per_m2": null, "ionisation_energy_eV": null, "electron_affinity_eV": null}, "structure": {"cell": {"a": 5.795, "b": 5.79, "c": 6.183, "alpha": 90.95, "beta": 91.35, "gamma": 99.41}, "sites": [["Ag", "1a", 0, 0, 0], ["Ag", "1a", -0.0169, 1.0108, 0.4965], ["As", "1a", 0.3582, 0.618, 0.8109], ["P", "1a", 0.5884, 0.3524, 0.3123], ["Se", "1a", 0.2408, 0.4038, 0.1378], ["Se", "1a", 0.3958, 0.2453, 0.6279], ["Se", "1a", 0.6195, 0.9776, 0.2375], ["Se", "1a", 0.9596, 0.6384, 0.7433]], "relaxed_in": "r²SCAN+rVV10", "starting_structure": "a calculated one from the Alexandria database", "slab": {"atoms": 40, "thickness_A": 18.7, "surface_cell": {"a": 6.18, "b": 8.84, "gamma": 90.3}}}, "ground_state": {"method": "r²SCAN+rVV10", "program": "dft", "energy_above_hull_meV_per_atom": 87, "magnetic_order": "none"}, "notes_on_the_results": {"notes": ["As cut, the slab has an electric field inside, from a polar cut or from charge that passes between its sides, and it wasn't relaxed. Another termination of this face needn't have one. Such a field tilts a slab's levels, and makes its energy depend on its thickness. So its figures are unreliable, and none is given as a value."], "on_the_method": {"known_error": "None applies, since it gives no value."}}, "run_times": {"this_property": ["The learned potential PET-OMat, first guess at the structure, which DFT may not use (8 atoms): 12 s on 4 vCPUs (AMD EPYC).", "The learned potential PET-OMat, screening and relaxations of candidate slabs, 6 runs (at most 128 atoms): from 43 s (1 face) to 6.2 min (13 faces) on 16 vCPUs, summing to 12 min.", "r²SCAN+rVV10 single point, 43 runs: from 10 s (16 atoms, 36 k-points) to 10 min (80 atoms, 35 k-points, cell with vacuum) on 16 vCPUs, summing to 95 min.", "r²SCAN+rVV10 single point, 8 runs: from 17 s (8 atoms, 4×4×4 k-mesh) to 41 s (24 atoms, 4 k-points, cell with vacuum) on 4 vCPUs (Intel Xeon), summing to 3.9 min.", "r²SCAN+rVV10 relaxation in a fixed cell, 7 runs (cell with vacuum): from 40 s (24 atoms, 6 k-points, 7 steps) to 2.6 min (40 atoms, 9 k-points, 9 steps) on 16 vCPUs (Intel Xeon), summing to 11 min.", "r²SCAN+rVV10 single point with band energies, 3 runs (40 atoms, cell with vacuum): from 2.0 min to 2.7 min (both of those: 12 k-points, bands at 20 k-points) on 16 vCPUs (Intel Xeon), summing to 7.3 min.", "r²SCAN+rVV10 single point with band energies, 2 runs (8 atoms, 48 k-points, bands at 1 k-point): 19 s each on 4 vCPUs (Intel Xeon).", "HSE06 single point with band energies (8 atoms, 48 k-points, bands at 10 k-points): 40 s on 16 vCPUs (Intel Xeon).", "HSE06 single point, 3 runs (24 atoms, cell with vacuum): from 55 s (4 k-points) to 84 s (6 k-points) on 16 vCPUs (Intel Xeon), summing to 3.4 min.", "Together these used 35 vCPU-hours.", "These runs were for 11 cuts of its faces together."]}}